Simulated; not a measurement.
{"formula": "AgGaTe2", "space_group": "I-42d", "property": "the optical frequencies, with the atoms that move in each", "method": {"name": "lattice dynamics at Γ, starting from the crystal as relaxed in vdW-DF3-opt2", "program": "VASP 6.6.1", "run_in": "vdW-DF3-opt2", "as_run": ["VASP calculated the vibrations at Γ from displacements in vdW-DF3-opt2, for the relaxed crystal."], "in_general": "The harmonic frequencies at the zone centre of the primitive cell are calculated in the ground state's own method and magnetic order, for a metal or an insulator. They leave out the longitudinal shift, anharmonicity and the rest of the zone, so they can't show that a crystal is stable. Against 15 or more crystals' measurements, r²SCAN's and HSE06's highest frequency was typically 2 or 3% off, more if soft. Our DFT code gives the force constants, or VASP the forces on displaced atoms, from which our own scripts take them. The scripts impose the crystal's symmetry and the acoustic sum rule, and find the modes."}, "notes": ["VASP calculated the vibrations at Γ from displacements in vdW-DF3-opt2, for the relaxed crystal."], "structure": {"cell": {"a": 6.355, "c": 12.176}, "sites": [["Ag", "4a", 0, 0, 0], ["Ga", "4b", 0, 0, 0.5], ["Te", "8d", 0.2645, 0.25, 0.125]], "relaxed_in": "vdW-DF3-opt2", "starting_structure": "a measured one from the Crystallography Open Database"}, "values": {"lowest_optical_vibration_at_Γ_in_cm⁻¹": 26, "highest_vibration_at_Γ_without_the_longitudinal_shift_in_cm⁻¹": 195}, "notes_on_the_results": {"notes": ["Optical vibrations at Γ in cm⁻¹, each with the element that has the largest share of its kinetic energy: 26 (×2, 52% Ag), 49 (39% Ag), 55 (59% Ag), 60 (×2, 52% Te), 114 (×2, 65% Ag), 122 (100% Te), 123 (100% Te), 127 (45% Te), 132 (100% Te), 134 (60% Te), 138 (×2, 57% Te), 187 (×2, 60% Ga), 188 (57% Ga), 194 (75% Ga), 195 (×2, 75% Ga). In a polar crystal these are the transverse frequencies.", "Each element's frequency in cm⁻¹, if one of its atoms moved in every primitive cell, all in step, with the other atoms held, as a root mean square over sites and directions: Ag 92, Ga 162 and Te 120. The root mean square of all the frequencies at Γ, with the three acoustic ones as zero, is 126 cm⁻¹."]}, "run_times": {"this_calculation": ["VASP, vdW-DF3-opt2 forces in one displaced cell for Γ phonons, 19 runs (8 atoms): from 2.3 min (147 k-points) to 15 min (600 k-points) on 16 vCPUs, summing to 2.2 h."]}}